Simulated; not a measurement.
{"formula": "HgCd3Te4", "space_group": "P-4m2", "property": "surface energy and band edges", "of": {"face": "(1 1 4)", "termination": "HgCd3Te4, with HgCd3Te4 at 2.30 Å beneath it as cut"}, "method": {"name": "r²SCAN+rVV10 on a slab, with HSE06 for the band edges that are marked so", "program": "dft", "known_error": "In our tests on ten faces, ionisation energies were on average 0.4 eV off in HSE06 and 0.8 in r²SCAN, and up to 1.1 and 1.7 too low (MgO), and seven faces' affinities 0.3 and 0.4 eV off on average, and up to 0.9 and 1.2; the surface energy is untested."}, "notes": ["The cut breaks 5.0 Cd–Te (2.82 Å) and 1.7 Hg–Te (2.83 Å) bonds per nm², for the two new faces together.", "The slab is bare and stoichiometric. A learned potential (PET-OMat) chose its cut and starting positions, from which r²SCAN+rVV10 relaxed it, with its middle held. A reconstruction may have been missed.", "The remaining notes are on the crystal's structure and ground state.", "The ground state's two gaps alone don't show whether spin–orbit coupling has inverted the bands.", "Without spin–orbit coupling, a narrow gap in r²SCAN+rVV10 of a compound of Sb, Te, Hg or Tl can be too wide as well as too narrow.", "With spin–orbit coupling a gap in r²SCAN+rVV10 is usually too narrow, unless the bands are inverted, so it needn't be nearer the real one than the gap without."], "caution": "Some of these results are doubtful; see the notes after them.", "structure": {"cell": {"a": 4.611, "c": 13.03}, "sites": [["Hg", "1a", 0, 0, 0], ["Cd", "1d", 0, 0, 0.5], ["Cd", "2f", 0.5, 0.5, 0.2501], ["Te", "2g", 0, 0.5, 0.1256], ["Te", "2g", 0, 0.5, 0.625]], "relaxed_in": "r²SCAN+rVV10", "starting_structure": "a calculated one from the Alexandria database", "slab": {"atoms": 64, "thickness_A": 18.4, "surface_cell": {"a": 6.52, "b": 18.44, "gamma": 90.0}}}, "values": {"surface_energy_J_per_m2": 0.34, "ionisation_energy_eV": 5.38, "electron_affinity_eV": 4.67, "ionisation_energy_hse06_eV": 5.6, "electron_affinity_hse06_eV": 4.49, "gap_at_face_eV": 0.71, "tensile_surface_stress_averaged_over_directions_N_per_m": 0.3, "outer_atoms_move_out_from_slab_middle_A": {"Te": 0.24, "Cd": -0.6, "Hg": -0.61}}, "ground_state": {"method": "r²SCAN+rVV10", "program": "dft", "energy_above_hull_meV_per_atom": 3, "magnetic_order": "none"}, "notes_on_the_results": {"notes": ["The values leave out spin–orbit coupling, which takes the crystal's gap from 0.71 to 0.46 eV, and can move both band edges. If it inverts the bands, the real face may have states that cross the gap."]}, "run_times": {"this_property": ["The learned potential PET-OMat, first guess at the structure, which DFT may not use (8 atoms): 8 s on 4 vCPUs (Intel Xeon).", "The learned potential PET-OMat, screening and relaxations of candidate slabs, 3 runs (at most 128 atoms): from 33 s (1 face) to 3.3 min (14 faces) on 16 vCPUs, summing to 4.5 min.", "r²SCAN+rVV10 relaxation in a fixed cell, 6 runs (cell with vacuum): from 17 s (16 atoms, 16 k-points, 5 steps) to 3.8 min (64 atoms, 8 k-points, 6 steps) on 16 vCPUs (AMD EPYC), summing to 8.4 min.", "r²SCAN+rVV10 single point, 5 runs: from 9 s (16 atoms, 9 k-points, cell with vacuum) to 31 s (16 atoms, 25 k-points, cell with vacuum) on 4 vCPUs (AMD EPYC), summing to 99 s.", "r²SCAN+rVV10 single point, 8 runs (cell with vacuum): from 20 s (32 atoms, 25 k-points) to 2.0 min (64 atoms, 10 k-points) on 16 vCPUs (AMD EPYC), summing to 6.7 min.", "r²SCAN+rVV10 single point with band energies, 3 runs (cell with vacuum): from 36 s (32 atoms, 25 k-points, bands at 10 k-points) to 3.9 min (64 atoms, 10 k-points, bands at 10 k-points) on 16 vCPUs (AMD EPYC), summing to 6.8 min.", "r²SCAN+rVV10 single point with band energies, 2 runs (8 atoms, bands at 1 k-point): 8 s (147 k-points) and 11 s (50 k-points) on 4 vCPUs (AMD EPYC).", "HSE06 single point (8 atoms, 50 k-points): 17 s on 16 vCPUs (AMD EPYC).", "HSE06 single point, 2 runs (cell with vacuum): 3.4 min (16 atoms, 9 k-points) and 20 min (24 atoms, 8 k-points) on 16 vCPUs (AMD EPYC).", "HSE06 single point (40 atoms, 3 k-points, cell with vacuum): 28 min on 32 vCPUs (AMD EPYC).", "Together these used 29 vCPU-hours.", "These runs were for 3 cuts of its faces together."]}}